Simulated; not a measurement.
{"material": "Os3Sn7", "space_group": "Im-3m (229)", "method": "Plane-wave PAW DFT in our DFT code, on a perfect, fully ordered crystal, which may really be disordered, or stable only at another pressure or temperature. The main method, r²SCAN, relaxed it at 0 K within its space group, and searched its primitive cell for a lower electronic or magnetic state. Its Fermi surface is in r²SCAN, PBEsol, LAK (the meta-GGA of Lebeda, Aschebrock and Kümmel), HSE06 and r²SCAN with spin–orbit coupling, all from that structure and any moments, with no further search. Spin–orbit coupling is left out unless it's named. The interpolated bands were cut into sheets at a row of energies, for a thermal mean at 295 K, and Chambers's formula was summed over the electrons' semiclassical orbits on them, without magnetic breakdown. Except in any section on phonons, the scattering isn't calculated. Every state is assumed to have either the same mean free path λ or the same relaxation time, whose size then cancels from the weak-field Hall coefficient. In r²SCAN, PBEsol, LAK, HSE06 and r²SCAN with spin–orbit coupling the sheets are the program's coarser ones, since the run with the usual ones failed. The Hall tensors for assumed scattering in r²SCAN, PBEsol, LAK, HSE06 and r²SCAN with spin–orbit coupling, at 295 K, and any bands' parts of them, come instead from further runs, in which our own code summed the weak-field limit of Chambers's formula over the sheets' triangles, with no orbits. Those sheets were cut at the usual accuracy, though in PBEsol, LAK and HSE06 without the program's optional refinement.", "definitions": "The Hall tensor R is that of E = (R B) × J, and is negative for electrons. Its mean is a third of its trace. The Hall density is 1/|eR|, from that mean, and counts the carriers only for a single round pocket. ρλ is the resistivity times an equal path, and its mean is that of the mean conductivity. The Hall mobility is the size of the mean R over the mean resistivity, so in an anisotropic metal it mixes directions. It's left out where the anisotropy is extreme, or puts it above the mobility for every choice of axes. The ballistic conductance is per area of the named plane. x lies along a, y in the plane of a and b, and z at right angles to both.", "tests": "Our tests, as shares of a Hall tensor's largest component (or of 0.5e-10 m³/C, if that is more), for assumed scattering: in the main method, finer meshes and sheets moved about 4,000 metals' tensors at 0 K by a median 0.3%, about one in 100 by over 10%, and the worst by 56%. Our own sum over the triangles stands in for the orbits where the usual sheets failed, where ρλ differs over tenfold between directions, or where the tensors at 0 and 295 K lie very far apart. In PBEsol, VASP with BoltzTraP2 repeated 131 cells of up to 8 atoms within a median 2.5% for equal paths and 5% for equal times, though a tenth were over about 20% off, and the worst 73%. The finer settings moved the mean transverse magnetoresistance at 100 T nm by a median 0.3% of itself and up to 20%, where it's over 0.001%. HSE06's k-mesh is twice as coarse as the others', and neither it nor the phonons' meshes were tested.", "lab_check": "Our Hall coefficients missed their lab check, which was fixed beforehand for equal paths. In 15 nonmagnetic compounds at room temperature, two of them silicides and none an aluminide, the main method's differed from the measured ones by a median 59%, with one sign wrong, and 5 of 14 elements' signs were wrong too. For equal times the compounds' differed by 57%, with no sign wrong. With the phonons' own scattering they differed by 39%, with no sign wrong, in the 14 that gave a value. Most of the measurements are of films or were read off figures, and three doubtful ones were left out. Other studies of three of our worst misses, which we looked for only afterwards, differ from those used by up to tenfold and lie nearer to ours, so these figures may overstate our errors up to twofold.", "series": ["Crystals in Im-3m with 6+8 Sn and 6 X in the primitive cell: Hall coefficients"], "doubts": ["Some of these results are doubtful; see the notes after them."], "with_the_phonons'_scattering": "Its phonons weren't calculated, so its stability is unchecked too.", "Hall_coefficient_at_295_K_for_assumed_scattering_1e-10_m3_C": {"r²SCAN": {"equal_mean_free_paths": 10.7, "equal_relaxation_times": 9.4}, "PBEsol": {"equal_mean_free_paths": 11.0, "equal_relaxation_times": 10.1}, "LAK": {"equal_mean_free_paths": 10.2, "equal_relaxation_times": 10.3}, "HSE06": {"equal_mean_free_paths": 8.65, "equal_relaxation_times": 8.0}, "r²SCAN with spin–orbit coupling": {"equal_mean_free_paths": 21.0, "equal_relaxation_times": 30.3}}, "its_mean_for_equal_paths": {"sign": "All 5 methods with a value have it positive, though they share that assumption.", "range_across_methods_1e-10_m3_C": 12.3, "as_percent_of_their_mean_size": 100.0}, "from_that_mean": {"r²SCAN": {"sign": "as of holes", "Hall_density_1e22_per_cm3": 0.581, "Hall_density_per_atom": 0.122, "Hall_mobility_for_each_nm_of_path_cm2_V_s": 4.52}, "PBEsol": {"sign": "as of holes", "Hall_density_1e22_per_cm3": 0.566, "Hall_density_per_atom": 0.119, "Hall_mobility_for_each_nm_of_path_cm2_V_s": 4.64}, "LAK": {"sign": "as of holes", "Hall_density_1e22_per_cm3": 0.61, "Hall_density_per_atom": 0.128, "Hall_mobility_for_each_nm_of_path_cm2_V_s": 4.23}, "HSE06": {"sign": "as of holes", "Hall_density_1e22_per_cm3": 0.722, "Hall_density_per_atom": 0.151, "Hall_mobility_for_each_nm_of_path_cm2_V_s": 3.63}, "r²SCAN with spin–orbit coupling": {"sign": "as of holes", "Hall_density_1e22_per_cm3": 0.297, "Hall_density_per_atom": 0.0623, "Hall_mobility_for_each_nm_of_path_cm2_V_s": 5.7}}, "by_band_in_r²SCAN_for_equal_paths": {"about": "The bands near the Fermi level, upwards in energy, but for those with next to no part. Two that a screw axis sticks together on a face of the zone count as one.", "bands": [{"percent_of_the_conductivity": 0.0, "part_of_the_mean_Hall_coefficient_1e-10_m3_C": 0.018}, {"percent_of_the_conductivity": 12.0, "part_of_the_mean_Hall_coefficient_1e-10_m3_C": 3.59}, {"percent_of_the_conductivity": 51.8, "part_of_the_mean_Hall_coefficient_1e-10_m3_C": 10.7}, {"percent_of_the_conductivity": 35.9, "part_of_the_mean_Hall_coefficient_1e-10_m3_C": -3.22}, {"percent_of_the_conductivity": 0.2, "part_of_the_mean_Hall_coefficient_1e-10_m3_C": -0.185}, {"percent_of_the_conductivity": 0.1, "part_of_the_mean_Hall_coefficient_1e-10_m3_C": -0.165}]}, "magnetoresistance": {"about": "The rise of the resistivity in a field, in % and to no finer than 0.001, for equal paths. It depends only on the field times the path. A mean is over fields and currents along x, y and z. These values have no lab check.", "transverse_mean": {"r²SCAN": {"100 T nm": 5.5, "1000 T nm": 130.0}, "PBEsol": {"100 T nm": 6.0, "1000 T nm": 130.0}, "LAK": {"100 T nm": 5.3, "1000 T nm": 130.0}, "HSE06": {"100 T nm": 4.6, "1000 T nm": 120.0}, "r²SCAN with spin–orbit coupling": {"100 T nm": 4.9, "1000 T nm": 150.0}}, "longitudinal_mean": {"r²SCAN": {"100 T nm": 3.5, "1000 T nm": 48.0}, "PBEsol": {"100 T nm": 4.0, "1000 T nm": 50.0}, "LAK": {"100 T nm": 3.5, "1000 T nm": 52.0}, "HSE06": {"100 T nm": 2.9, "1000 T nm": 46.0}, "r²SCAN with spin–orbit coupling": {"100 T nm": 2.4, "1000 T nm": 39.0}}}, "Fermi_surface": {"r²SCAN": {"rho_lambda_1e-16_ohm_m2": 23.7, "mean_speed_1e5_m_s": 3.36, "ballistic_conductance_1e15_S_m2": {"(001)": 0.311, "(110)": 0.312, "(111)": 0.318}}, "PBEsol": {"rho_lambda_1e-16_ohm_m2": 23.8, "mean_speed_1e5_m_s": 3.29, "ballistic_conductance_1e15_S_m2": {"(001)": 0.312, "(110)": 0.311, "(111)": 0.318}}, "LAK": {"rho_lambda_1e-16_ohm_m2": 24.2, "mean_speed_1e5_m_s": 3.1, "ballistic_conductance_1e15_S_m2": {"(001)": 0.304, "(110)": 0.306, "(111)": 0.313}}, "HSE06": {"rho_lambda_1e-16_ohm_m2": 23.8, "mean_speed_1e5_m_s": 3.98, "ballistic_conductance_1e15_S_m2": {"(001)": 0.313, "(110)": 0.311, "(111)": 0.314}}, "r²SCAN with spin–orbit coupling": {"rho_lambda_1e-16_ohm_m2": 36.8, "mean_speed_1e5_m_s": 2.26, "ballistic_conductance_1e15_S_m2": {"(001)": 0.201, "(110)": 0.201, "(111)": 0.205}}}, "at_0_K": {"Hall_coefficient_1e-10_m3_C": {"r²SCAN": {"equal_mean_free_paths": 12.8, "equal_relaxation_times": 7.76}}, "largest_change_of_a_component_with_finer_meshes_and_sheets_in_r²SCAN": {"equal_mean_free_paths": {"1e-10_m3_C": 0.022, "percent_of_the_largest_component": 0.2}, "equal_relaxation_times": {"1e-10_m3_C": 0.004, "percent_of_the_largest_component": 0.0}}}, "copper_calculated_likewise": {"Hall_coefficient_at_295_K_1e-10_m3_C": {"with_the_phonons'_scattering": {"r²SCAN": -0.399, "PBEsol": -0.389, "RPBE": -0.477}, "equal_mean_free_paths": {"r²SCAN": -0.357, "PBEsol": -0.358, "LAK": -0.35, "HSE06": -0.375}, "equal_relaxation_times": {"r²SCAN": -0.452, "PBEsol": -0.453, "LAK": -0.444, "HSE06": -0.472}}, "transverse_magnetoresistance_at_100_T_nm_percent": {"r²SCAN": 0.027, "PBEsol": 0.027, "LAK": 0.027, "HSE06": 0.028}}, "structure_in_r²SCAN": {"conventional_cell": {"lengths_A": [9.4294, 9.4294, 9.4294], "angles_deg": [90.0, 90.0, 90.0]}, "primitive_vectors_A": [[-4.7147, 4.7147, 4.7147], [4.7147, -4.7147, 4.7147], [4.7147, 4.7147, -4.7147]], "fractional_sites": [["Os", 0.0, 0.3438, 0.3438], ["Os", 0.0, 0.6562, 0.6562], ["Os", 0.3438, 0.0, 0.3438], ["Os", 0.6562, 0.0, 0.6562], ["Os", 0.3438, 0.3438, 0.0], ["Os", 0.6562, 0.6562, 0.0], ["Sn", 0.5, 0.75, 0.25], ["Sn", 0.5, 0.25, 0.75], ["Sn", 0.25, 0.5, 0.75], ["Sn", 0.75, 0.5, 0.25], ["Sn", 0.75, 0.25, 0.5], ["Sn", 0.25, 0.75, 0.5], ["Sn", 0.3212, 0.3212, 0.3212], ["Sn", 0.0, 0.0, 0.6788], ["Sn", 0.0, 0.6788, 0.0], ["Sn", 0.6788, 0.0, 0.0], ["Sn", 0.0, 0.0, 0.3212], ["Sn", 0.6788, 0.6788, 0.6788], ["Sn", 0.0, 0.3212, 0.0], ["Sn", 0.3212, 0.0, 0.0]]}, "notes_on_the_results": {"doubts": ["In HSE06 the program warned of a possible lower state, with a gap or unpaired spins, though true metals can get that warning too. None was searched for."]}, "run_times": ["r²SCAN relaxation of the crystal, with a search for lower electronic states, in our DFT code (20 atoms): 193 s on 32 vCPUs (AMD EPYC 9755).", "r²SCAN Fermi sheets at 295 K, with their orbits in a magnetic field, in our DFT code, in which at least one calculation stopped for want of memory: 113 s on 16 vCPUs (Intel Xeon).", "r²SCAN Fermi sheets at 295 K, with their orbits in a magnetic field, in our DFT code (20 atoms): 241 s on 16 vCPUs (Intel Xeon).", "r²SCAN Fermi sheets at 0 K, with their orbits in a magnetic field, in our DFT code, 2 runs (20 atoms): 50 to 97 s each on 16 vCPUs (AMD EPYC, Intel Xeon).", "PBEsol Fermi sheets at 295 K, with their orbits in a magnetic field, in our DFT code, in which at least one calculation stopped for want of memory: 90 s on 16 vCPUs (AMD EPYC).", "PBEsol Fermi sheets at 295 K, with their orbits in a magnetic field, in our DFT code (20 atoms): 118 s on 16 vCPUs (Intel Xeon).", "LAK Fermi sheets at 295 K, with their orbits in a magnetic field, in our DFT code, in which at least one calculation stopped for want of memory: 108 s on 16 vCPUs (Intel Xeon).", "LAK Fermi sheets at 295 K, with their orbits in a magnetic field, in our DFT code (20 atoms): 244 s on 16 vCPUs (Intel Xeon).", "HSE06 Fermi sheets at 295 K, with their orbits in a magnetic field, in our DFT code, in which at least one calculation stopped for want of memory: 330 s on 16 vCPUs (Intel Xeon).", "HSE06 Fermi sheets at 295 K, with their orbits in a magnetic field, in our DFT code (20 atoms): 142 s on 16 vCPUs (Intel Xeon).", "r²SCAN with spin–orbit coupling Fermi sheets at 295 K, with their orbits in a magnetic field, in our DFT code, in which at least one calculation stopped for want of memory: 233 s on 16 vCPUs (AMD EPYC).", "r²SCAN with spin–orbit coupling Fermi sheets at 295 K, with their orbits in a magnetic field, in our DFT code (20 atoms): 197 s on 16 vCPUs (Intel Xeon).", "r²SCAN Fermi sheets at 295 K, for the sum over their triangles, in our DFT code, in which at least one calculation stopped for want of memory: 233 s on 16 vCPUs (Intel Xeon).", "r²SCAN Fermi sheets at 295 K, for the sum over their triangles, in our DFT code (20 atoms): 338 s on 32 vCPUs (AMD EPYC).", "PBEsol Fermi sheets at 295 K, for the sum over their triangles, in our DFT code, in which at least one calculation stopped for want of memory: 389 s on 16 vCPUs (Intel Xeon).", "PBEsol Fermi sheets at 295 K, for the sum over their triangles, in our DFT code, in which at least one calculation stopped for want of memory: 162 s on 32 vCPUs (AMD EPYC).", "PBEsol Fermi sheets at 295 K, for the sum over their triangles, in our DFT code (20 atoms): 142 s on 32 vCPUs (AMD EPYC).", "LAK Fermi sheets at 295 K, for the sum over their triangles, in our DFT code, in which at least one calculation stopped for want of memory: 224 s on 16 vCPUs (Intel Xeon).", "LAK Fermi sheets at 295 K, for the sum over their triangles, in our DFT code, in which at least one calculation stopped for want of memory: 105 s on 32 vCPUs (AMD EPYC).", "LAK Fermi sheets at 295 K, for the sum over their triangles, in our DFT code (20 atoms): 110 s on 32 vCPUs (AMD EPYC).", "HSE06 Fermi sheets at 295 K, for the sum over their triangles, in our DFT code, in which at least one calculation stopped for want of memory: 114 s on 16 vCPUs (AMD EPYC).", "HSE06 Fermi sheets at 295 K, for the sum over their triangles, in our DFT code (20 atoms): 71 s on 32 vCPUs (AMD EPYC).", "r²SCAN with spin–orbit coupling Fermi sheets at 295 K, for the sum over their triangles, in our DFT code, in which at least one calculation stopped for want of memory, 2 runs: 176 to 224 s each on 16 vCPUs (AMD EPYC).", "r²SCAN with spin–orbit coupling Fermi sheets at 295 K, for the sum over their triangles, in our DFT code, 2 runs (20 atoms): 501 to 619 s each on 32 vCPUs (AMD EPYC, Intel Xeon)."]}